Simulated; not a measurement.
{"formula": "YAlTeO6", "space_group": "P-31c", "property": "point defect", "of": {"defect": "O vacancy"}, "method": {"name": "HSE06 supercell at one k-point, with the atoms held where r²SCAN left them after a search in PBEsol, and corrected for its size", "program": "VASP 6.6.1, with our DFT code for the band gap and the permittivities, and pydefect 0.10.1 for the correction", "known_error": "Seven anion vacancies' levels were 0.5 eV from measured ones on average."}, "notes": ["Charges from +2 to 0 were calculated, in a supercell of 72 atoms whose images lie 9.8 Å apart. There, at one mean-value k-point, away from Γ, VASP relaxed six defect structures with PBEsol, and then, with r²SCAN, the best at each charge that the defect held. A relaxation stops, often at its first step in the second functional, once it is predicted to gain under 4 meV more in the first or 8 meV in the second, and that gain is counted. One that runs out of steps may have up to 50 meV left. The size correction (after Kumagai and Oba) uses a static permittivity of 11.0 to 12.0 by axis.", "VASP then ran HSE06 on three of the defect's structures and on the perfect cell, with the atoms held. Those are the states that were stable in r²SCAN or might become so, and the hybrid hasn't tested any other charge. The valence-band top is the perfect cell's highest level, moved by r²SCAN's step from its k-point to the true top, and the gap of 5.6 eV is HSE06's by our DFT code. These values leave out spin–orbit coupling, which hardly changes the ground state's gap.", "The remaining notes are on the crystal's structure and ground state.", "The gap in r²SCAN is typically 20 to 30% too narrow, by our tests."], "caution": "Some of these results are doubtful; see the notes after them.", "structure": {"cell": {"a": 5.017, "c": 9.79}, "sites": [["Y", "2b", 0, 0, 0], ["Al", "2c", "1/3", "2/3", 0.25], ["Te", "2d", "2/3", "1/3", 0.25], ["O", "12i", 0.002, 0.3666, 0.1421]], "relaxed_in": "r²SCAN", "starting_structure": "a calculated one from the Alexandria database"}, "values": {"host_band_gap_eV": 5.64, "stable_charges": [2, 1, 0], "further_charges_may_be_stable": true, "transition_levels": [{"charges": "+2/+1", "above_valence_band_eV": 2.24, "below_conduction_band_eV": 3.39}, {"charges": "+1/0", "above_valence_band_eV": 2.37, "below_conduction_band_eV": 3.27}]}, "ground_state": {"method": "r²SCAN", "program": "our DFT code", "energy_above_hull_meV_per_atom": 0, "magnetic_order": "none"}, "notes_on_the_results": {"notes": ["As the Fermi level rises through the gap, the defect's charge goes from +2 to +1, then 0. (+2/+1) lies 2.24 eV above the valence-band top and 3.39 eV below the conduction-band bottom. (+1/0) lies 2.37 eV above the valence-band top and 3.27 eV below the conduction-band bottom. No negative state was found to be stable in the gap.", "Counting from the valence-band top, the study from r²SCAN's energies, in the same gap, has (+2/+1) at 2.20 eV; (+1/0) at 2.43 eV.", "At a charge of +2, its nearest Al (at first 1.91 Å away) moves about 0.25 Å outwards, its nearest Te (at first 1.92 Å away) moves about 0.25 Å outwards, and its nearest Y (at first 2.30 Å away) moves about 0.25 Å outwards. At a charge of +1, with one unpaired electron and 91% of the atoms' spin on one Te and four O, its nearest Al (at first 1.91 Å away) moves about 0.3 Å outwards, its nearest Te (at first 1.92 Å away) moves about 0.05 Å inwards, and its nearest Y (at first 2.30 Å away) moves about 0.3 Å outwards. At a charge of 0, its nearest Al (at first 1.91 Å away) moves about 0.25 Å outwards, its nearest Te (at first 1.92 Å away) moves about 0.25 Å inwards, and its nearest Y (at first 2.30 Å away) moves about 0.25 Å outwards.", "No run was made at a negative charge, since the search stops where PBEsol shows no level of the defect's own for more electrons, so such a state isn't ruled out.", "The charge +1 is stable by only 0.06 eV, which is within this method's error, so it may not be stable at all. HSE06 often makes so wide a gap too narrow, by a few tenths of an eV or, in the widest, by over 2 eV, so levels may lie further from one edge or both than is given, and one just inside the true gap may be missed."]}, "run_times": {"this_property": ["Our DFT code, r²SCAN single point (18 atoms, 48 k-points): 6 s on 4 vCPUs (Intel Xeon 6975P-C).", "Our DFT code, HSE06 single point with band energies (18 atoms, 32 k-points, bands at 1 k-point): 27 s on 16 vCPUs (AMD EPYC).", "Our DFT code, r²SCAN single point with band energies (18 atoms, 108 k-points, bands at 4 k-points): 12 s on 4 vCPUs (Intel Xeon 6975P-C).", "Our DFT code, r²SCAN DFPT Γ-point phonons, permittivity and Born charges with their ground state (18 atoms, 48 k-points, further k-points of its own for the field's response): 51 s on 4 vCPUs (AMD EPYC 9R45).", "pydefect, finite-size charge corrections, 8 runs: 2 to 3 s each on 4 vCPUs (Intel Xeon), summing to 18 s.", "Its runs, timed or not, include those on the perfect crystal, and the semilocal search for the defect's structures."]}}